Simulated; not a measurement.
{"formula": "InSn4Bi", "space_group": "C2/m", "property": "Mössbauer parameters", "of": {"nucleus": "119Sn"}, "method": {"name": "r²SCAN", "program": "dft", "known_error": "In our tests its isomer shifts missed 27 measured ones by 0.12 mm/s on average, and its splittings were typically a quarter off, and too large for tin(II)."}, "notes": ["The parameters are for atoms at rest. Velocities are for the γ ray of 23.87 keV. The splitting has the sign of eQVzz, for the excited level's tabulated quadrupole moment Q of −132 mb (Stone, IAEA, INDC(NDS)-0833, 2021). A site's number counts its element's sites in the structure's order.", "The isomer shift is against CaSnO₃ or SnO₂, from the density at the nucleus by a straight line that is fitted to the measured shifts of 27 sites. How well it ranks similar crystals hasn't been tested.", "Spin–orbit coupling is left out, which can move the gradients at and beside In, Sn and Bi. In our tests it moved some heavy elements' by next to nothing, and Bi's in Bi₂Se₃ by over half.", "Where the asymmetry is near 1, the signs and Vzz's axis say little.", "The remaining notes are on the crystal's structure and ground state.", "r²SCAN puts grey tin, the reference for Sn, about 0.1 eV per atom too far below white tin, the metal (against the real difference in Mehl et al., arXiv:2010.07168). So a metal's formation energy can be about 0.1 eV too high for each Sn atom, as our fit to measured intermetallics also finds, with a wide scatter. That changes its energy above the hull only where elemental Sn is a competing phase."], "caution": "Some of these results are doubtful; see the notes after them.", "structure": {"cell": {"a": 9.311, "b": 14.98, "c": 5.389, "beta": 112.99}, "sites": [["In", "4i", 0.1013, 0, 0.3111], ["Sn", "4g", 0, 0.202, 0], ["Sn", "4i", 0.3415, 0, 0.0324], ["Sn", "8j", 0.2203, 0.1718, 0.6852], ["Bi", "4h", 0, 0.3664, 0.5]], "relaxed_in": "r²SCAN", "starting_structure": "a calculated one from the Alexandria database"}, "values": {"sites": {"Sn1": {"isomer_shift_mm_per_s": 2.79, "quadrupole_splitting_mm_per_s": -0.68, "Vzz_1e21_V_per_m2": 7.85, "asymmetry": 0.57, "Vzz_axis": "at 65° to its shortest bond (to Sn)"}, "Sn2": {"isomer_shift_mm_per_s": 2.54, "quadrupole_splitting_mm_per_s": -0.12}, "Sn3": {"isomer_shift_mm_per_s": 2.78, "quadrupole_splitting_mm_per_s": -0.17, "Vzz_1e21_V_per_m2": 1.78, "asymmetry": 0.92, "Vzz_axis": "at 20° to its shortest bond (to Sn)"}}, "mean_isomer_shift_mm_per_s": 2.72}, "ground_state": {"method": "r²SCAN", "program": "dft", "energy_above_hull_meV_per_atom": 204, "magnetic_order": "none"}, "notes_on_the_results": {"notes": ["At Sn2, a coarser mesh of k-points changes the quadrupole splitting by 0.04 mm/s.", "So its gradient, in 10²¹ V/m², isn't given as a value: Vzz = +1.35 at 41° to its shortest bond (to Bi) and η = 0.69.", "At Sn3, a coarser mesh of k-points changes the quadrupole splitting by 0.03 mm/s.", "By Löwdin's projections, Sn1's valence shell holds 1.64 s and 2.34 p electrons, of which the p orbital along the axis of Vzz holds 0.72 electrons, and the two across it 0.81 each on average; Sn2's valence shell holds 1.56 s and 2.46 p electrons, of which the p orbital along the axis of Vzz holds 0.80 electrons, and the two across it 0.83 each on average; Sn3's valence shell holds 1.63 s and 2.34 p electrons, of which the p orbital along the axis of Vzz holds 0.77 electrons, and the two across it 0.79 each on average. These counts move charge from anions to cations, so they compare only between sites with like neighbours, and to about 0.03 electron. In our tests an imbalance of under 0.2 electron followed the gradient poorly. In a few test crystals an s electron was worth about +3.6 mm/s of shift, and a p electron −0.4.", "The remaining notes are on the crystal's structure and ground state.", "Started from a learned potential's guess instead, DFT relaxes the crystal into another form, with space group C2/m and 28.92 Å³ per atom, which is 41 meV per atom lower, and which the energy above the hull doesn't count."]}, "run_times": {"this_property": ["r²SCAN single point with electric field gradients, 2 runs (12 atoms): 25 s (280 k-points) and 28 s (588 k-points) on 16 vCPUs.", "r²SCAN single point (12 atoms, 288 k-points): 26 s on 16 vCPUs (AMD EPYC).", "Together these used 21 vCPU-minutes."]}}